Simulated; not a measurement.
{"formula": "KMo3O9", "space_group": "C2/m", "property": "relaxed structure and ground state", "method": {"name": "revPBE", "program": "dft", "in_general": "The crystal is relaxed with density functional theory in a plane-wave PAW code, using revPBE, a GGA functional, with spin. DFT starts from a learned potential's guess (PET-MAD or PET-OMat) where that lies near the starting structure, and from the starting structure too where the guess goes far. A few collinear magnetic orders are tried wherever a moment survives, and the relaxation keeps the starting symmetry unless such an order lowers it. All this is at 0 K, for perfectly ordered crystals, without zero-point energy, spin–orbit coupling, a Hubbard U or long-range dispersion forces."}, "structure": {"cell": {"a": 16.418, "b": 7.694, "c": 6.553, "beta": 92.65}, "sites": [["K", "4i", 0.2071, 0, 0.8406], ["Mo", "4i", 0.3827, 0, 0.3771], ["Mo", "8j", 0.0544, 0.2402, 0.2616], ["O", "4g", 0, 0.2424, 0], ["O", "4i", 0.033, 0, 0.293], ["O", "4i", 0.2921, 0, 0.4982], ["O", "4i", 0.354, 0, 0.1217], ["O", "4i", 0.4618, 0, 0.7007], ["O", "8j", 0.0776, 0.2659, 0.5768], ["O", "8j", 0.1526, 0.2298, 0.1924]], "relaxed_in": "revPBE", "starting_structure": "a measured one from the Crystallography Open Database", "before_relaxation": {"space_group": "C2/m", "cell": {"a": 14.299, "b": 7.737, "c": 6.394, "beta": 92.62}, "sites": [["K", "4i", 0.183, 0, 0.8351], ["Mo", "4i", 0.377, 0, 0.3594], ["Mo", "8j", 0.0601, 0.2396, 0.269], ["O", "4g", 0, 0.2415, 0], ["O", "4i", 0.0401, 0, 0.2951], ["O", "4i", 0.2739, 0, 0.4824], ["O", "4i", 0.3473, 0, 0.0967], ["O", "4i", 0.4615, 0, 0.6897], ["O", "8j", 0.0835, 0.2622, 0.5911], ["O", "8j", 0.1726, 0.2412, 0.2037]]}}, "values": {"volume_Å3_per_atom": 15.9, "density_g_per_cm3": 3.78, "formation_energy_eV_per_atom": -1.896, "band_gap_eV": 0.68, "least_direct_gap_eV": 0.69, "magnetic_order": "none"}, "measured": ["Measured at an unlisted temperature: a = 14.299 Å, b = 7.737 Å, c = 6.394 Å and β = 92.62° (Zeitschrift für Naturforschung B 32, 365, 1977; COD 7221173). The relaxed volume is 17.0% larger. In the measured cell, the relaxed fractional coordinates put the farthest atom 0.34 Å from its measured place. One K atom's 9 nearest O in the measured crystal lie at a mean of 2.93 Å, and in the relaxed one the same atoms lie at a mean of 3.20 Å. Either the calculation or the measurement may be at fault, since published coordinates are often much less sure than the cell."], "notes_on_the_results": {"notes": ["Relaxed KMo₃O₉: space group C2/m, 26 atoms in the primitive cell, 15.90 Å³ per atom, 3.78 g/cm³", "Neighbours: K has 8 O at 2.70 to 3.37 Å [5 more O at 3.99 to 4.06 Å]. Mo1 has 6 O (2 at 1.72, 2 at 1.93 and 2 at 2.44 to 2.63 Å, the nearest two 104° apart) [MoO₆ octahedron, uneven bonds, angles 72 to 104°]. Mo2 has 6 O (5 at 1.70 to 2.09 and 1 at 2.46 Å) [MoO₆ octahedron, uneven bonds, angles 72 to 102°]. O1 and O2 have 2 Mo at 1.89 to 1.90 Å (155 to 179° apart). O3 and O4 have 1 Mo at 1.72 Å and 1 K at 2.70 to 2.97 Å. O5 has 4 Mo (2 at 2.03, 1 at 2.44 and 1 at 2.63 Å, the nearest two 159° apart). O6 has 3 Mo (1 at 1.93, 1 at 2.09 and 1 at 2.46 Å, the nearest two 107° apart) and 1 K at 3.37 Å. O7 has 1 Mo at 1.70 Å and 2 K at 3.07 and 3.12 Å. The shortest Mo–Mo distance is 3.23 Å.", "Formation energy: −1.896 eV per atom, from bcc K (space group Im-3m), bcc Mo (space group Im-3m) and O₂ molecules.", "Magnetism: no moments. No lower state came from starting with parallel or opposed spins.", "Band gap (revPBE): 0.68 eV, indirect, from the zone-boundary point k = (0.5, 0.5, 0) to a point near k = (0.11, 0.5, −0.25). At their nearest, the two edges' k-points lie 0.29 Å⁻¹ apart. The least direct gap is 0.69 eV, at the zone-boundary point k = (0.5, 0.5, 0). Here k is in the reciprocal axes of the conventional cell."]}, "run_times": {"this_calculation": ["The learned potential PET-MAD, first guess at the structure, which DFT may not use (26 atoms): 11 s on 4 vCPUs (Intel Xeon).", "revPBE single point, 3 runs (26 atoms): from 7 s (36 k-points, light settings) to 19 s (36 k-points, spin-polarised, light settings) on 4 vCPUs (AMD EPYC), summing to 44 s.", "revPBE single point, 2 runs (26 atoms): 6 s (90 k-points) and 13 s (128 k-points) on 16 vCPUs (AMD EPYC).", "revPBE relaxation, 2 runs (26 atoms): 11 s (30 k-points, 10 steps) and 33 s (48 k-points, 5 steps) on 16 vCPUs.", "revPBE single point with band energies, 2 runs (26 atoms, 60 k-points): 19 s (bands at 104 k-points) and 33 s (bands at 53 k-points) on 16 vCPUs.", "Together these used 34 vCPU-minutes."]}}